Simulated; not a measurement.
{"series": "Ti(N(CH3)2)Cl* → Ti(N(CH3)2)* + Cl*, on the clean faces of conductors", "what_changes": "the face", "about": "These values are gathered from the members' own records, and the series may have further members that aren't given here. A pair of members is compared in the methods that have both. The methods disagree on it if two put it in opposite orders, each by more than any stated margin, and it's otherwise too close to tell if one is within that margin. Signs are counted likewise. A percentage is null where the mean size is within the margin. Agreement between methods doesn't show that they're right.", "quantities": [{"quantity": "the reaction's energy, in eV", "methods_and_checks": ["Plane-wave PAW DFT. rev-vdW-DF2 made the structures and vibrations, from starts that learned potentials proposed, and r²SCAN+rVV10, optB88-vdW and RPBE are single points on those structures. optB88-vdW is close kin to rev-vdW-DF2, so their agreement shows little, and RPBE has no dispersion, so it binds large fragments too weakly. A star marks what is adsorbed. Each fragment is alone in its cell on a clean face, where a film that grows is crowded and rough. Energies are electronic, with no zero-point energy unless they say so. Against 9 binding energies of H, O and small molecules on Ru, Rh and Ir, derived from measurements, the mean absolute error was 0.33 eV (29% of the mean size) in rev-vdW-DF2, 0.49 (43%) in r²SCAN+rVV10, 0.33 (29%) in optB88-vdW and 0.29 (25%) in RPBE. In rev-vdW-DF2, all of them were too strong. RPBE's error is mostly that of NH₃ and two alkanes, which it binds too weakly or not at all. In rev-vdW-DF2, 7 differences between them of over 0.2 eV (0.61 on average) were 25% off, and 100% had the right sign. So rev-vdW-DF2 missed our pass mark (0.2 eV and 25%, with differences under 50% off and 85% right in sign). Trends between faces are barely tested. No measured case had a halogen, a precursor or a large ligand, or was on Mo or a compound. In all 26 whole reactions that were checked against tabulated enthalpies (of metal halides, carbonyls and RuO₄), all four methods put the way from the gaseous precursor to the film too far uphill, by a mean 1.6 to 1.9 eV a molecule (47% to 57% of the mean size). Their spread doesn't show this error, and how it's shared among the steps is unknown."], "members": [{"member": "Al₃Ti(110)", "note": "Ti(N(CH3)2)Cl* has a moment in r²SCAN+rVV10 that differs from rev-vdW-DF2's by over 2 μB, so that energy may include the slab's own magnetism. Ti(N(CH3)2)Cl* had the program's warning on its electronic state: unconfirmed state. Ti(N(CH3)2)* had the program's warning on its electronic state: unconfirmed state.", "rev-vdW-DF2": 0.93, "r²SCAN+rVV10": 0.92, "optB88-vdW": 0.95, "RPBE": 0.9}, {"member": "C49-TiSi₂(021)", "rev-vdW-DF2": 0.22, "r²SCAN+rVV10": 0.25, "optB88-vdW": 0.25, "RPBE": -0.03}, {"member": "C54-TiSi₂(111)", "rev-vdW-DF2": 0.64, "r²SCAN+rVV10": 0.7, "optB88-vdW": 0.7, "RPBE": 0.49}, {"member": "C54-TiSi₂(131)", "rev-vdW-DF2": 1.04, "r²SCAN+rVV10": 1.14, "optB88-vdW": 1.05, "RPBE": 1.04}, {"member": "TiN(100)", "rev-vdW-DF2": 1.59, "r²SCAN+rVV10": 1.46, "optB88-vdW": 1.56, "RPBE": 1.45}, {"member": "Ti₅Si₃(0001)", "note": "Ti(N(CH3)2)Cl* has no spin in r²SCAN+rVV10, which would make the slab a stronger magnet. Its energy includes rev-vdW-DF2's change with spin less the clean slab's, of -0.04 eV. Ti(N(CH3)2)Cl* had the program's warning on its electronic state: unconfirmed state. Ti(N(CH3)2)* has no spin in r²SCAN+rVV10, which would make the slab a stronger magnet. Its energy includes rev-vdW-DF2's change with spin less the clean slab's, of -0.03 eV. Ti(N(CH3)2)* had the program's warning on its electronic state: unconfirmed state. Cl* has no spin in r²SCAN+rVV10, which would make the slab a stronger magnet. Its energy includes rev-vdW-DF2's change with spin less the clean slab's, of -0.03 eV. Cl* had the program's warning on its electronic state: unconfirmed state.", "rev-vdW-DF2": -0.39, "r²SCAN+rVV10": -0.36, "optB88-vdW": -0.31, "RPBE": -0.14}, {"member": "γ-TiAl(110)", "note": "Ti(N(CH3)2)Cl* has a moment, but r²SCAN+rVV10 would make the whole slab a magnet. So that method ran without spin, and its energy includes rev-vdW-DF2's change with spin, of -0.02 eV. Ti(N(CH3)2)Cl* has a moment in RPBE that differs from rev-vdW-DF2's by over 2 μB, so that energy may include the slab's own magnetism. Ti(N(CH3)2)* has a moment, but r²SCAN+rVV10 would make the whole slab a magnet. So that method ran without spin, and its energy includes rev-vdW-DF2's change with spin, of -0.01 eV.", "rev-vdW-DF2": 0.97, "r²SCAN+rVV10": 1.08, "optB88-vdW": 0.99, "RPBE": 1.0}], "agreement": {"margin": 0.05, "all methods but RPBE": {"on_each_member's_sign": {"agree": 7, "disagree": 0}, "on_each_pair's_order": {"agree": 20, "disagree": 0, "too_close_to_tell": 1}}, "all methods": {"on_each_member's_sign": {"agree": 6, "disagree": 0, "too_close_to_tell": 1}, "on_each_pair's_order": {"agree": 19, "disagree": 0, "too_close_to_tell": 2}}, "r²SCAN+rVV10 against rev-vdW-DF2": {"on_each_member's_sign": {"agree": 7, "disagree": 0}, "on_each_pair's_order": {"agree": 20, "disagree": 0, "too_close_to_tell": 1}, "mean_difference": 0.0271, "mean_absolute_difference_as_percent_of_the_mean_size": 8.1, "mean_absolute_difference_in_changes_between_members_as_percent_of_their_mean_size": 12.3}, "optB88-vdW against rev-vdW-DF2": {"on_each_member's_sign": {"agree": 7, "disagree": 0}, "on_each_pair's_order": {"agree": 20, "disagree": 0, "too_close_to_tell": 1}, "mean_difference": 0.0271, "mean_absolute_difference_as_percent_of_the_mean_size": 4.3, "mean_absolute_difference_in_changes_between_members_as_percent_of_their_mean_size": 5.6}, "RPBE against rev-vdW-DF2": {"on_each_member's_sign": {"agree": 6, "disagree": 0, "too_close_to_tell": 1}, "on_each_pair's_order": {"agree": 19, "disagree": 0, "too_close_to_tell": 2}, "mean_difference": -0.0414, "mean_absolute_difference_as_percent_of_the_mean_size": 14.7, "mean_absolute_difference_in_changes_between_members_as_percent_of_their_mean_size": 25.3}}}, {"quantity": "the barrier, as the rise from the reactants to the highest of them, the top and the products, in eV", "methods_and_checks": ["Plane-wave PAW DFT. rev-vdW-DF2 made the structures and vibrations, from starts that learned potentials proposed, and r²SCAN+rVV10, optB88-vdW and RPBE are single points on those structures. optB88-vdW is close kin to rev-vdW-DF2, so their agreement shows little, and RPBE has no dispersion, so it binds large fragments too weakly. A star marks what is adsorbed. Each fragment is alone in its cell on a clean face, where a film that grows is crowded and rough. Energies are electronic, with no zero-point energy unless they say so. Against 15 barriers of small molecules on Ru, Rh, Ir and NiAl, derived from measurements (three are those of functionals that match molecular beams, one of them RPBE), the mean absolute error was 0.41 eV (46% of the mean size) in rev-vdW-DF2, 0.50 (55%) in r²SCAN+rVV10, 0.35 (39%) in optB88-vdW and 0.16 (18%) in RPBE. On average rev-vdW-DF2 put the 7 from the gas 0.56 eV (77%) too low, the 5 splittings on the surface 0.29 eV (31%) too low and the 3 recombinations 0.28 eV (22%) too high. In rev-vdW-DF2, 29 differences between them of over 0.2 eV (0.87 on average) were 58% off, and 86% had the right sign. So rev-vdW-DF2 missed our pass mark (0.2 eV and 25%, with differences under 50% off and 85% right in sign). RPBE met it. Trends between faces are barely tested. No measured case had a halogen, a precursor or a large ligand, or was on Mo or a silicide. In all 26 whole reactions that were checked against tabulated enthalpies (of metal halides, carbonyls and RuO₄), all four methods put the way from the gaseous precursor to the film too far uphill, by a mean 1.6 to 1.9 eV a molecule (47% to 57% of the mean size). Their spread doesn't show this error, and how it's shared among the steps is unknown."], "members": [{"member": "Al₃Ti(110)", "note": "Ti(N(CH3)2)Cl* has a moment in r²SCAN+rVV10 that differs from rev-vdW-DF2's by over 2 μB, so that energy may include the slab's own magnetism. Ti(N(CH3)2)Cl* had the program's warning on its electronic state: unconfirmed state. Ti(N(CH3)2)* had the program's warning on its electronic state: unconfirmed state.", "rev-vdW-DF2": 0.93, "r²SCAN+rVV10": 0.94, "optB88-vdW": 0.95, "RPBE": 0.9}, {"member": "C49-TiSi₂(021)", "rev-vdW-DF2": 0.81, "r²SCAN+rVV10": 0.78, "optB88-vdW": 0.8, "RPBE": 0.37}, {"member": "C54-TiSi₂(111)", "rev-vdW-DF2": 0.79, "r²SCAN+rVV10": 0.89, "optB88-vdW": 0.8, "RPBE": 0.6}, {"member": "C54-TiSi₂(131)", "note": "On a rigid slab the saddle has no imaginary mode, so its lowest one is left out of the rates.", "rev-vdW-DF2": 1.32, "r²SCAN+rVV10": 1.42, "optB88-vdW": 1.31, "RPBE": 1.37}, {"member": "TiN(100)", "rev-vdW-DF2": 1.6, "r²SCAN+rVV10": 1.71, "optB88-vdW": 1.58, "RPBE": 1.59}, {"member": "Ti₅Si₃(0001)", "note": "Ti(N(CH3)2)Cl* has no spin in r²SCAN+rVV10, which would make the slab a stronger magnet. Its energy includes rev-vdW-DF2's change with spin less the clean slab's, of -0.04 eV. Ti(N(CH3)2)Cl* had the program's warning on its electronic state: unconfirmed state. Ti(N(CH3)2)* has no spin in r²SCAN+rVV10, which would make the slab a stronger magnet. Its energy includes rev-vdW-DF2's change with spin less the clean slab's, of -0.03 eV. Ti(N(CH3)2)* had the program's warning on its electronic state: unconfirmed state. Cl* has no spin in r²SCAN+rVV10, which would make the slab a stronger magnet. Its energy includes rev-vdW-DF2's change with spin less the clean slab's, of -0.03 eV. Cl* had the program's warning on its electronic state: unconfirmed state. The top has no spin in r²SCAN+rVV10, which would make the slab a stronger magnet. Its energy includes rev-vdW-DF2's change with spin less the clean slab's, of -0.06 eV.", "rev-vdW-DF2": 0.41, "r²SCAN+rVV10": 0.45, "optB88-vdW": 0.41, "RPBE": 0.46}, {"member": "γ-TiAl(110)", "note": "Ti(N(CH3)2)Cl* has a moment, but r²SCAN+rVV10 would make the whole slab a magnet. So that method ran without spin, and its energy includes rev-vdW-DF2's change with spin, of -0.02 eV. Ti(N(CH3)2)Cl* has a moment in RPBE that differs from rev-vdW-DF2's by over 2 μB, so that energy may include the slab's own magnetism. Ti(N(CH3)2)* has a moment, but r²SCAN+rVV10 would make the whole slab a magnet. So that method ran without spin, and its energy includes rev-vdW-DF2's change with spin, of -0.01 eV. The top has a moment, but r²SCAN+rVV10 would make the whole slab a magnet. So that method ran without spin, and its energy includes rev-vdW-DF2's change with spin, of -0.02 eV. The top has a moment in RPBE that differs from rev-vdW-DF2's by over 2 μB, so that energy may include the slab's own magnetism.", "rev-vdW-DF2": 0.98, "r²SCAN+rVV10": 1.1, "optB88-vdW": 0.99, "RPBE": 1.0}], "agreement": {"margin": 0.05, "all methods but RPBE": {"on_each_member's_sign": {"agree": 7, "disagree": 0}, "on_each_pair's_order": {"agree": 18, "disagree": 0, "too_close_to_tell": 3}}, "all methods": {"on_each_member's_sign": {"agree": 7, "disagree": 0}, "on_each_pair's_order": {"agree": 17, "disagree": 1, "too_close_to_tell": 3}}, "r²SCAN+rVV10 against rev-vdW-DF2": {"on_each_member's_sign": {"agree": 7, "disagree": 0}, "on_each_pair's_order": {"agree": 18, "disagree": 0, "too_close_to_tell": 3}, "mean_difference": 0.0643, "mean_absolute_difference_as_percent_of_the_mean_size": 7.5, "mean_absolute_difference_in_changes_between_members_as_percent_of_their_mean_size": 14.8}, "optB88-vdW against rev-vdW-DF2": {"on_each_member's_sign": {"agree": 7, "disagree": 0}, "on_each_pair's_order": {"agree": 19, "disagree": 0, "too_close_to_tell": 2}, "mean_difference": 0.0, "mean_absolute_difference_as_percent_of_the_mean_size": 1.2, "mean_absolute_difference_in_changes_between_members_as_percent_of_their_mean_size": 3.7}, "RPBE against rev-vdW-DF2": {"on_each_member's_sign": {"agree": 7, "disagree": 0}, "on_each_pair's_order": {"agree": 18, "disagree": 1, "too_close_to_tell": 2}, "mean_difference": -0.0786, "mean_absolute_difference_as_percent_of_the_mean_size": 11.5, "mean_absolute_difference_in_changes_between_members_as_percent_of_their_mean_size": 41.7}}}]}